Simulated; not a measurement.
{"formula": "RbSrInCl6", "space_group": "P-31c", "property": "Bader charges", "method": {"name": "r²SCAN+rVV10, with Bader's analysis of the density", "program": "our DFT code", "known_error": "In our tests on over 100 crystals, our DFT code's and VASP's mean charges of an element differed by 0.01 e in the median, and by about 0.3 e at most, in perchlorates, where our DFT code's match a calculation with all the electrons."}, "notes": ["A Bader charge is not an oxidation state: in a salt it's usually smaller, and in an alloy it also counts how the atoms share the space.", "Our own script averages the atoms' charges, and gives any maximum of the density on a bond between two like atoms of a non-metal or metalloid to those atoms.", "The remaining notes are on the crystal's structure and ground state.", "The gap of a halide in r²SCAN+rVV10 is typically 25 to 35% too narrow, by our tests."], "structure": {"cell": {"a": 7.173, "c": 13.161}, "sites": [["Rb", "2b", 0, 0, 0], ["Sr", "2c", "1/3", "2/3", 0.25], ["In", "2d", "2/3", "1/3", 0.25], ["Cl", "12i", 0.0374, 0.3901, 0.6375]], "relaxed_in": "r²SCAN+rVV10", "starting_structure": "a calculated one from the Alexandria database"}, "values": {"mean_charges_e": {"Rb": 0.88, "Sr": 1.64, "In": 1.76, "Cl": -0.71}, "mean_basin_volumes_Å3": {"Rb": 28.9, "Sr": 19.2, "In": 13.6, "Cl": 36.3}}, "ground_state": {"method": "r²SCAN+rVV10", "program": "our DFT code", "energy_above_hull_meV_per_atom": 52, "magnetic_order": "none"}, "notes_on_the_results": {"notes": ["The basins leave out 5% of the cell, where the density is under 0.001 electrons per bohr³."]}, "run_times": {"this_property": ["Our DFT code, r²SCAN+rVV10 single point with Bader charges (18 atoms, 75 k-points): 6 s on 16 vCPUs (AMD EPYC)."]}}